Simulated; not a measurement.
{"formula": "Ba3Mo2O2(PO4)4", "space_group": "P-1", "property": "band gap and magnetic moments under pressure", "method": {"name": "r²SCAN+U (U = 2.7 eV on Mo), from cells of slightly less and more volume with the shape and atoms relaxed, at 0 K", "program": "dft", "known_error": "In our tests of r²SCAN on nine mostly stiff crystals without moments, the gap's dE/d ln V was on average 1.0 eV from the measured one and its dE/dP 7 meV per GPa, though a soft crystal's error per GPa can be many times that, and those tests say nothing of a magnet's slopes."}, "notes": ["The remaining notes are on the crystal's structure and ground state.", "The gap in r²SCAN+U may be too narrow, but a U on Mo or W can also open a gap in a crystal that is really a metal.", "r²SCAN+U can choose the wrong magnetic order, or give one to a crystal that really has none.", "A U can give moments to a compound with one d electron that really has none, as it does the metal SrVO₃, and VO₂, whose ions really pair."], "caution": "Some of these results are doubtful; see the notes after them.", "values": {"gap_slope_with_pressure_meV_per_GPa": -13.9, "gap_slope_with_log_volume_eV": 0.65, "least_direct_gap_slope_with_log_volume_eV": 0.59, "log_moment_slope_with_log_volume": 0.07, "hydrostatic_bulk_modulus_GPa": 46.8}, "structure": {"cell": {"a": 4.841, "b": 9.247, "c": 17.949, "alpha": 88.02, "beta": 88.24, "gamma": 78.39}, "sites": [["Ba", "2i", 0.0387, 0.41, 0.3471], ["Ba", "2i", 0.2781, 0.9959, 0.7491], ["Ba", "2i", 0.403, 0.5951, 0.1455], ["Mo", "2i", 0.1947, 0.2351, 0.5525], ["Mo", "2i", 0.3304, 0.7731, 0.9482], ["P", "2i", 0.1305, 0.2635, 0.178], ["P", "2i", 0.1976, 0.1539, 0.9307], ["P", "2i", 0.2595, 0.8595, 0.5651], ["P", "2i", 0.3672, 0.7119, 0.3207], ["O", "2i", -0.006, 0.7995, 0.5426], ["O", "2i", 0.0069, 0.8244, 0.877], ["O", "2i", 0.0193, 0.5768, 0.8125], ["O", "2i", 0.112, 0.8423, 0.0425], ["O", "2i", 0.158, 0.0184, 0.5911], ["O", "2i", 0.1574, 0.176, 0.2522], ["O", "2i", 0.1719, 0.6981, 0.3892], ["O", "2i", 0.192, 0.2334, 0.855], ["O", "2i", 0.2287, 0.412, 0.5342], ["O", "2i", 0.2318, 0.8146, 0.2584], ["O", "2i", 0.2955, 0.5951, 0.963], ["O", "2i", 0.3334, 0.2388, 0.9874], ["O", "2i", 0.3536, 0.9937, 0.9243], ["O", "2i", 0.3763, 0.2252, 0.6537], ["O", "2i", 0.3968, 0.7611, 0.6285], ["O", "2i", 0.438, 0.2664, 0.1481], ["O", "2i", 0.4438, 0.8616, 0.4942], ["O", "2i", 0.4729, 0.5545, 0.2935]], "relaxed_in": "r²SCAN+U (U = 2.7 eV on Mo)", "starting_structure": "a calculated one from the Materials Project"}, "ground_state": {"method": "r²SCAN+U", "program": "dft", "energy_above_hull_meV_per_atom": 0, "band_gap_eV": 2.26, "magnetic_order": "ferromagnetic", "kind_of_order_is_decided_in_this_method": false}, "notes_on_the_results": {"notes": ["With 2% less and more volume (steps of 0.02 in ln V), and the shape and atoms relaxed, in the same magnetic order, the pressure changes by +0.98 and −0.90 GPa, which is a bulk modulus of 46.8 GPa. Each 1% of volume changes a by 0.34%, b by 0.24% and c by 0.40%, and the angles too.", "The r²SCAN+U gap changes by −10 meV when squeezed and by +16 meV when stretched, so dE/d ln V is 0.65 eV and dE/dP is −13.9 meV per GPa. The two sides differ, so that slope is rough.", "The least direct gap changes by −9 meV when squeezed and by +14 meV when stretched, so its dE/d ln V is 0.59 eV and its dE/dP is −12.6 meV per GPa.", "The integral of the spin density's size, which is 0.09 μB per atom, changes by −0.11% when squeezed and by +0.17% when stretched, so d ln m/d ln V is 0.07. The net moment doesn't change.", "A slope of under 1 eV in the volume is within the method's error, so even its sign is unsure.", "The remaining notes are on the crystal's structure and ground state.", "The magnetic order is undecided, since the lowest states are too close to rank with confidence."]}, "run_times": {"this_property": ["r²SCAN+U relaxation in a fixed cell, 9 runs (54 atoms, 56 k-points, spin-polarised): from 3.9 min (5 steps) to 8.4 min (8 steps) on 16 vCPUs (AMD EPYC), summing to 52 min.", "r²SCAN+U single point with band energies, 3 runs (54 atoms, 56 k-points, spin-polarised): from 2.2 min (bands at 55 k-points) to 2.5 min (bands at 56 k-points) on 16 vCPUs (AMD EPYC), summing to 7.1 min.", "Together these used 16 vCPU-hours."]}}